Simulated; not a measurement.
{"formula": "Ca2VO4Cl", "space_group": "Pbcm", "property": "point defect", "of": {"defect": "N on O's site", "site": ["O", "8e", 0.464, 0.231, 0.624]}, "method": {"name": "HSE06 supercell at one k-point, with the atoms held where r²SCAN left them after a search in PBEsol, and corrected for its size", "program": "VASP 6.6.1, with our DFT code for the band gap and the permittivities, and pydefect 0.10.1 for the correction"}, "notes": ["Only the nearest neighbours are listed, so longer bonds may be left out.", "The remaining notes are on the crystal's structure and ground state.", "In our tests on thirteen oxides of pentavalent V, the gap in r²SCAN was from 13% narrower than the measured one to 30% wider, and more often wider."], "caution": "Some of these results are doubtful; see the notes after them.", "values": {"host_band_gap_eV": 4.93, "stable_charges": [3, 2, 1, -1], "further_charges_may_be_stable": true, "transition_levels": [{"charges": "+3/+2", "above_valence_band_eV": 0.57, "below_conduction_band_eV": 4.36}, {"charges": "+2/+1", "above_valence_band_eV": 0.86, "below_conduction_band_eV": 4.07}, {"charges": "+1/-1", "above_valence_band_eV": 1.89, "below_conduction_band_eV": 3.04}]}, "structure": {"cell": {"a": 6.291, "b": 7.13, "c": 11.036}, "sites": [["Ca", "4c", 0.1207, 0.25, 0], ["Ca", "4d", 0.3603, 0.528, 0.25], ["V", "4c", 0.6258, 0.25, 0], ["O", "8e", 0.2107, 0.5651, 0.0286], ["O", "8e", 0.464, 0.231, 0.624], ["Cl", "4d", 0.0146, 0.808, 0.25]], "relaxed_in": "r²SCAN", "starting_structure": "a measured one from the Crystallography Open Database"}, "ground_state": {"method": "r²SCAN", "program": "our DFT code", "energy_above_hull_meV_per_atom": 0, "magnetic_order": "none"}, "notes_on_the_results": {"notes": ["Charges from +3 to −1 were calculated, in a supercell of 64 atoms whose images lie 9.5 Å apart. There, at one mean-value k-point, away from Γ, VASP relaxed 19 defect structures with PBEsol, and then, with r²SCAN, the best at each charge that the defect held. A relaxation stops, often at its first step in the second functional, once it is predicted to gain under 4 meV more in the first or 8 meV in the second, and that gain is counted. One that runs out of steps may have up to 50 meV left. The size correction (after Kumagai and Oba) uses a static permittivity of 8.7 to 11.1 by axis. Of two sites it is on the one that is lowest at a charge of −1, by 0.01 eV in PBEsol. Its other charges were started only there, and on another site its levels may differ.", "VASP then ran HSE06 on five of the defect's structures and on the perfect cell, with the atoms held. Those are the states that were stable in r²SCAN or might become so, and the hybrid hasn't tested any other charge. The valence-band top is the perfect cell's highest level, moved by r²SCAN's step from its k-point to the true top, and the gap of 4.9 eV is HSE06's by our DFT code.", "As the Fermi level rises through the gap, the defect's charge goes from +3 to +2, then +1, then −1. (+3/+2) lies 0.57 eV above the valence-band top and 4.36 eV below the conduction-band bottom. (+2/+1) lies 0.86 eV above the valence-band top and 4.07 eV below the conduction-band bottom. (+1/−1) lies 1.89 eV above the valence-band top and 3.04 eV below the conduction-band bottom. It takes more than one electron at once, but there the charge 0 lies 0.08 eV higher, so near that a negative U isn't shown.", "Counting from the valence-band top, the study from r²SCAN's energies, in the same gap, has (+3/+2) at 0.39 eV; (+2/+1) at 0.78 eV; (+1/0) at 1.75 eV; (0/−1) at 1.88 eV.", "At a charge of −1, it has 1 V at 1.68 Å, where O had 1 V at 1.71 Å. At a charge of +1, it has 1 O at 1.45 Å and 1 V at 1.81 Å, where O had 1 V at 1.71 Å, and lies 0.9 Å off the site. At a charge of +2, with one unpaired electron and 61% of the atoms' spin on one N, it has 1 O at 1.36 Å, where O had 1 V at 1.71 Å (of which 1 V is now 1.92 Å away), and lies 1.0 Å off the site. At a charge of +3, it has 1 O at 1.43 Å and 1 Cl at 1.80 Å, where O had 1 V at 1.71 Å (of which 1 V is now 1.97 Å away), and lies 0.9 Å off the site, and one Cl atom has moved 1.9 Å towards the defect's site.", "At a charge of −1, HSE06 leaves a force of 0.9 eV/Å, net of any in the perfect cell, on an atom, so that state might gain up to some tenths of an eV by relaxing.", "In the study in r²SCAN, the last hole at a charge of +3 and +2 is bound hardly more deeply, if at all, than one that traps itself in the perfect crystal, which gains 0.81 eV with its self-interaction avoided. So it may belong or pass to the host, and those charges may not be stable. In such a compound of V, HSE06's gap may be too wide as well as too narrow, and the levels' depths err with it."], "on_the_method": {"known_error": "Only two deep acceptors' levels were checked, which were 0.06 and 0.13 eV deeper than measured."}}, "run_times": {"this_property": ["Our DFT code, r²SCAN single point (32 atoms, 24 k-points): 44 s on 4 vCPUs (Intel Xeon).", "Our DFT code, HSE06 single point with band energies (32 atoms, 12 k-points, bands at 1 k-point): 3.4 min on 16 vCPUs (Intel Xeon).", "Our DFT code, r²SCAN single point with band energies (32 atoms, 54 k-points, bands at 4 k-points): 11 s on 16 vCPUs (Intel Xeon).", "Our DFT code, r²SCAN DFPT Γ-point phonons, permittivity and Born charges with their ground state (32 atoms, 24 k-points, further k-points of its own for the field's response): 2.1 min on 16 vCPUs (Intel Xeon).", "pydefect, finite-size charge corrections, 24 runs: 1 to 4 s each on 4 vCPUs (AMD EPYC), summing to 57 s.", "Its runs, timed or not, include those on the perfect crystal, and the semilocal search for the defect's structures."]}}